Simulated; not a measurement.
{"formula": "Y2MgCoO6", "space_group": "P2_1/c", "property": "refractive index and optical absorption", "method": {"name": "r²SCAN+U by independent particles, moved to HSE06's gap, without excitons, local fields, phonons or spin–orbit coupling", "program": "dft", "known_error": "We have no test on magnets, and in our tests on 54 other crystals with direct gaps over 1.2 eV, it missed the refractive index measured below the gap by 3% on average."}, "notes": ["In a magnet one shift for all transitions is crude, and those within an ion's own shell, which colour many such crystals, are missing.", "The onsets share the error of HSE06's gap. In our tests on 44 magnetic insulators of 3d metals, HSE06 missed the measured gap, mostly an edge of absorption, by 0.7 eV on average, and was usually too wide.", "The remaining notes are on the crystal's structure and ground state.", "In our tests on oxides, the gap in r²SCAN with a U missed measured ones by 0.5 eV on average, and was about as often too wide as too narrow.", "r²SCAN+U can choose the wrong magnetic order, or give one to a crystal that really has none."], "values": {"refractive_index_at_long_wavelengths": 2.26, "electronic_permittivity": 5.09, "refractive_index_at_589_nm": 2.39, "refractive_index_at_589_nm_by_polarisation": {"at 50° from a": 2.37, "at 15° from c": 2.39, "along b": 2.42}, "birefringence_at_long_wavelengths": 0.032, "birefringence_at_589_nm": 0.042, "abbe_number": 10, "onset_of_direct_absorption_at_1_per_μm_eV": 2.99, "onset_above_band_gap_eV": 0.12, "onset_of_direct_absorption_at_10_per_μm_eV": 3.19, "direct_absorption_at_589_nm_per_μm": 0, "efficiency_of_an_ideal_solar_cell_0.5_μm_thick_by_direct_absorption_percent": 4.7}, "structure": {"cell": {"a": 5.219, "b": 5.494, "c": 9.104, "beta": 124.88}, "sites": [["Y", "4e", 0.2659, 0.0667, 0.7488], ["Mg", "2a", 0, 0, 0], ["Co", "2d", 0.5, 0, 0.5], ["O", "4e", 0.1617, 0.0318, 0.2608], ["O", "4e", 0.2563, 0.6892, 0.0491], ["O", "4e", 0.3693, 0.2108, 0.054]], "relaxed_in": "r²SCAN+U (U = 2.3 eV on Co)", "starting_structure": "a calculated one from the Alexandria database"}, "ground_state": {"method": "r²SCAN+U", "program": "dft", "energy_above_hull_meV_per_atom": 16, "magnetic_order": "antiferromagnetic"}, "notes_on_the_results": {"notes": ["Every transition is moved up by 1.11 eV, which makes the least direct gap 2.87 eV, as in HSE06. That is also its band gap.", "The transition across r²SCAN+U's least direct gap is forbidden or nearly so: its Kane energy 2|p|²/m is under 0.01 eV. The first transition at that point whose mean Kane energy is 1 eV or more lies 2.85 eV higher.", "Some polarisation reaches 1 per μm at 2.95 eV, and at 3.11 eV all of them do, a spread of 0.16 eV. The first polarisation lies along b and the last at 3° from a, 90° apart.", "Up to 10 eV, the mean ε₂, smoothed, has peaks of 5.2 at 4.0 eV and 2.9 at 7.0 eV.", "Sunlight (AM1.5G) offers 2.6 mA/cm² above the band gap of 2.87 eV, of which a film 500 nm thick on a mirror, with no reflection at its front, absorbs 2.0. With only the radiative loss of a perfect absorber with that gap, a film's efficiency would be 4.7%."]}, "run_times": {"this_property": ["HSE06 single point with band energies (40 atoms, 16 k-points, bands at 1 k-point, spin-polarised): 2.8 min on 16 vCPUs (AMD EPYC).", "r²SCAN+U single point with independent-particle optics, 2 runs (40 atoms, 96 k-points, spin-polarised): 2.0 min (1 k-point for the optics, 113 empty bands) and 75 min (161 empty bands) on 16 vCPUs (AMD EPYC).", "Together these used 21 vCPU-hours."]}}